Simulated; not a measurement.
{"formula": "Sr5Zn4", "space_group": "C2/m", "property": "optical response and colour of a metal", "method": {"name": "r²SCAN", "program": "dft", "known_error": "In our tests on 21 metals, its reflectance near 633 nm missed the measured one by 4 percentage points in the median, but by 19 to 28 in copper, TiN and AuAl₂, and in an earlier test by 38 in VN."}, "notes": ["The spectrum is that of independent particles, without local fields or spin–orbit coupling. The free electrons' damping isn't calculated, but taken as 0.1 eV. The transitions between bands are smeared by 0.1 eV, and their lifetimes, which would smooth peaks and dips, are left out.", "A reflectance is a flat surface's at normal incidence, and the colour is that of its mirror reflection in daylight. They and ε are means over polarisations. The film is free-standing and has that mean ε, and the sunlight is AM1.5G. The sphere is far smaller than the wavelength, and a value for a range is a mean over photon energy.", "The lowest plasmon is taken as the first energy at which ε₁ rises through zero with an ε₂ under 2, or under 5 if that zero is sharp. The strongest peak of energy loss can lie far higher. Over 8 eV ε₁ often grazes zero, so the plasmon can be many eV wide, and another zero could have counted. Its energy hasn't been tested against measurement."], "structure": {"cell": {"a": 12.129, "b": 4.567, "c": 11.654, "beta": 106.79}, "sites": [["Sr", "2a", 0, 0, 0], ["Sr", "4i", 0.1162, 0, 0.3989], ["Sr", "4i", 0.2273, 0, 0.8109], ["Zn", "4i", 0.4156, 0, 0.398], ["Zn", "4i", 0.4751, 0, 0.2005]], "relaxed_in": "r²SCAN", "starting_structure": "a calculated one from the Alexandria database"}, "values": {"unscreened_plasma_energy_of_free_electrons_eV": 3.07, "least_unscreened_plasma_energy_over_polarisations_eV": 2.16, "polarisation_of_plasmon_and_onset": "in the direction in which the crystal conducts best", "lowest_plasmon_eV": 9.92, "interband_onset_eV": null, "reflectance_percent": {"450 nm": 56, "550 nm": 67, "633 nm": 70, "650 nm": 71}, "permittivity_at_633_nm": {"ε1": -9.0, "ε2": 7.1}, "interband_ε2": {"0.5 eV": 68, "0.75 eV": 46, "1 eV": 33, "1.25 eV": 19, "1.5 eV": 13, "2 eV": 6.8, "3 eV": 3.4, "5 eV": 2.8}, "plasmonic_quality_−ε1/ε2_at_633_nm": 1.3, "colour_CIELAB": {"L*": 85, "a*": -1, "b*": 10, "C*": 10}, "sunlight_absorbed_by_an_opaque_piece_percent": 31, "daylight_through_a_10_nm_film_percent": 53, "width_of_hyperbolic_range_eV": 0.0, "absorption_of_a_small_sphere_in_water_um2_per_um3": {"400 to 700 nm": 52, "700 to 1350 nm": 5.5}, "mean_interband_ε2_from_800_to_2500_nm": 34}, "ground_state": {"method": "r²SCAN", "program": "dft", "energy_above_hull_meV_per_atom": 29, "magnetic_order": "none"}, "notes_on_the_results": {"notes": ["The free electrons' plasma energy is 3.07 eV (3.4 along b, 3.4 along c and 2.2 perpendicular to the bc plane). The plasmon is given for light polarised in the direction in which the crystal conducts best. That polarisation's ε₁ first rises through zero at 4.12 eV, but with an ε₂ of 2.4 that is too damped to count as a plasmon. With such a loss a zero counts only if its width is under a fifth of its energy, and this one's width is 1.94 eV. The lowest zero that is sharp, or has little loss, is the plasmon at 9.92 eV.", "Up to 8 eV, the mean ε₂ of the transitions between bands has a local peak of 2.9 at 4.8 eV. For light polarised in the direction in which the crystal conducts best, the ε₂ of the transitions between bands is already over 1 at 0.3 eV, the lowest energy that is looked at, so no onset is given. A clear window, in which it stays under 1 just above the plasmon, is looked for only where the plasmon lies under 5 eV.", "At 633 nm, by axis, ε is −12 + 8.4i at 12° from a, −8.8 + 6.2i at 29° from c and −6.8 + 6.8i along b. Depending on the polarisation, the reflectance runs from 64 to 74%, a contrast of 11 points by the unrounded values.", "Between 0.5 and 5 eV, a small sphere of it in water absorbs with its most prominent peak at 3.87 eV, where its cross-section for each volume is 97 μm² per μm³ and ε is −2.4 + 2.7i for the polarisation that absorbs most. The sphere's plasmon needs ε₁ near −3.5 and a small ε₂.", "From 4.12 eV to 5.53 eV, ε₁ is negative for one polarisation and positive for another, and that is the widest of several such stretches. But to count as hyperbolic it has to be larger in size than ε₂ in both, and no such range is 0.05 eV wide. Within that stretch it comes nearest at 4.58 eV, where ε is −0.51 + 2.2i at 19° from a and 0.62 + 2.7i along b."]}, "run_times": {"this_property": ["r²SCAN single point with independent-particle optics (9 atoms, 200 k-points, 100-point k-mesh for the optics, 159 bands, k·p interpolation between the k-points): 2.2 min on 4 vCPUs (AMD EPYC)."]}}